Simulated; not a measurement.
{"formula": "Ba2TbSbO6", "space_group": "Fm-3m", "property": "phonon spectrum", "method": {"name": "harmonic phonons by finite displacements in r²SCAN", "program": "Our DFT code for the forces and phonopy 4.13 for the interpolation, with our own scripts for the force constants and sums", "known_error": "In our tests of r²SCAN, 11 of 136 crystals with a measured structure had an imaginary mode, and in 7 crystals whose lowest mode was at 20i to 73i cm⁻¹, VASP's lay within 9 cm⁻¹ of it."}, "notes": ["The force constants are from frozen waves at 8 distinct wavevectors, on a superlattice that is at least 23 Å across.", "The LO–TO splitting is from Born charges and ε∞ found by perturbation theory in our DFT code with r²SCAN.", "The zone's boundary is listed only where a wave doubles the cell.", "The dispersion's lines are in the reciprocal axes of the conventional cell, and run from Γ up to the wave that doubles the primitive cell. At ζ = 0 the longitudinal modes have their shift for that direction.", "A negative frequency is an imaginary one.", "Our tests of these vibrations against measurement had no crystal with a partly filled 4f shell in the core.", "The values leave out spin–orbit coupling.", "The remaining notes are on the crystal's structure and ground state.", "Tb is calculated as trivalent, with its 4f electrons held in the core, so their moment and levels are left out. Its PAW file is pslibrary's, regenerated with an added f projector that was set by agreement with VASP.", "Tb's filled 4f level can really lie above the anions' bands, and narrow the gap greatly.", "The gap in r²SCAN is usually too narrow, unless a real 4f level lies inside it.", "The ground state's values with spin–orbit coupling are our DFT code's without it, plus the changes that VASP finds in r²SCAN, since our DFT code can't add it with our PAW files that hold 4f electrons in the core."], "caution": "Some of these results are doubtful; see the notes after them.", "values": {"has_imaginary_modes": true, "most_imaginary_frequency_cm-1": -29, "most_imaginary_at": "Γ", "highest_frequency_cm-1": 764, "optical_frequencies_at_gamma_cm-1": [-29, -29, -29, 99, 99, 99, 104, 104, 104, 190, 190, 190, 233, 233, 233, 321, 321, 321, 370, 370, 370, 582, 582, 616, 616, 616, 764], "frequencies_at_zone_boundary_cm-1": {"X": [74, 78, 79, 79, 79, 79, 110, 110, 131, 133, 185, 185, 193, 200, 200, 255, 255, 263, 329, 329, 350, 350, 411, 434, 584, 610, 613, 613, 711, 747], "L": [78, 78, 85, 85, 88, 95, 115, 126, 126, 147, 147, 174, 180, 180, 197, 208, 273, 273, 334, 334, 348, 348, 403, 422, 553, 553, 634, 634, 735, 755]}, "dispersion_cm-1": {"(ζ, 0, 0)": {"ζ = 0": [-29, -29, -29, 0, 0, 0, 99, 99, 99, 104, 104, 129, 190, 190, 233, 233, 233, 244, 321, 321, 370, 370, 370, 419, 582, 582, 616, 616, 714, 764], "ζ = 1/2": [49, 54, 54, 89, 91, 91, 102, 108, 108, 124, 124, 153, 196, 196, 203, 245, 245, 249, 325, 325, 361, 361, 391, 424, 583, 586, 615, 615, 716, 759], "ζ = 1": [74, 78, 79, 79, 79, 79, 110, 110, 131, 133, 185, 185, 193, 200, 200, 255, 255, 263, 329, 329, 350, 350, 411, 434, 584, 610, 613, 613, 711, 747]}, "(ζ, ζ, 0)": {"ζ = 0": [-29, -29, -29, 0, 0, 0, 99, 99, 99, 104, 104, 129, 190, 190, 233, 233, 233, 244, 321, 321, 370, 370, 370, 419, 582, 582, 616, 616, 714, 764], "ζ = 1/2": [69, 73, 83, 89, 91, 104, 115, 121, 123, 138, 147, 159, 172, 199, 201, 234, 255, 277, 327, 330, 352, 353, 406, 422, 553, 587, 613, 634, 730, 752], "ζ = 1": [74, 78, 79, 79, 79, 79, 110, 110, 131, 133, 185, 185, 193, 200, 200, 255, 255, 263, 329, 329, 350, 350, 411, 434, 584, 610, 613, 613, 711, 747]}, "(ζ, ζ, ζ)": {"ζ = 0": [-29, -29, -29, 0, 0, 0, 99, 99, 99, 104, 104, 129, 190, 190, 233, 233, 233, 244, 321, 321, 370, 370, 370, 419, 582, 582, 616, 616, 714, 764], "ζ = 1/4": [54, 54, 73, 86, 92, 92, 94, 94, 95, 119, 119, 128, 189, 189, 223, 231, 253, 253, 324, 324, 363, 363, 386, 423, 565, 565, 627, 627, 722, 761], "ζ = 1/2": [78, 78, 85, 85, 88, 95, 115, 126, 126, 147, 147, 174, 180, 180, 197, 208, 273, 273, 334, 334, 348, 348, 403, 422, 553, 553, 634, 634, 735, 755]}}, "density_of_states": {"bin_width_cm-1": 40, "percent_of_modes": [0, 8, 18, 11, 10, 6, 8, 0, 12, 2, 6, 0, 0, 1, 5, 7, 0, 1, 6, 0], "percent_imaginary": "<0.1"}, "mean_frequency_cm-1": null, "zero_point_energy_meV_per_atom": null, "vibrational_entropy_J_per_K_mol_atoms": null, "isochoric_heat_capacity_J_per_K_mol_atoms": null}, "structure": {"cell": {"a": 8.458}, "sites": [["Ba", "8c", 0.25, 0.25, 0.25], ["Tb", "4a", 0, 0, 0], ["Sb", "4b", 0.5, 0.5, 0.5], ["O", "24e", 0.2646, 0, 0]], "relaxed_in": "r²SCAN", "starting_structure": "a measured one from the Crystallography Open Database"}, "ground_state": {"method": "r²SCAN", "program": "our DFT code", "energy_above_hull_meV_per_atom": 0, "magnetic_order_without_4f_moments": "none"}, "notes_on_the_results": {"notes": ["There are imaginary modes at 1 of the 8 wavevectors that were calculated. The lowest calculated mode is 29i cm⁻¹ at Γ. It has 100% of its kinetic energy on O. O moves furthest. So the crystal would distort at 0 K, unless zero-point motion prevents it. Heat can make such a structure stable, which harmonic phonons can't show.", "The optical frequencies at Γ are without the shift of the longitudinal modes, which takes none above the highest.", "The sums over the modes don't count as values, since they need every mode to be real. With every imaginary mode taken as a real one of the same size, the sums over the zone give a mean frequency of 290 cm⁻¹, a zero-point energy of 53.8 meV per atom, and at 298 K an entropy of 25.9 and a heat capacity of 20.5 J/(K·mol of atoms). The lowest gap in the spectrum runs from 279 to 321 cm⁻¹."]}, "run_times": {"this_property": ["Our DFT code, r²SCAN single point, 13 runs: from 9 s (10 atoms, 4×4×4 k-mesh) to 29 s (20 atoms, 32 k-points) on 4 vCPUs (AMD EPYC), summing to 5.0 min.", "Our DFT code, r²SCAN single point, 25 runs (40 atoms, 16 k-points): 13 to 19 s each on 16 vCPUs (AMD EPYC), summing to 6.5 min.", "Our DFT code, r²SCAN DFPT permittivity and Born charges with their ground state (10 atoms, 4×4×4 k-mesh, 4×4×4 k-mesh for the field's response in a reduced basis, 8×8×8 k-mesh for the sum of the electric susceptibility): 94 s on 4 vCPUs (AMD EPYC).", "phonopy, phonon spectrum and thermal properties from given force constants (10 atoms): 2 s on 4 vCPUs (AMD EPYC).", "phonopy, phonon density of states from given force constants (10 atoms): 4 s on 4 vCPUs (AMD EPYC).", "phonopy, phonon dispersion from given force constants (10 atoms): 2 s on 4 vCPUs (AMD EPYC).", "Together these used 2.2 vCPU-hours."]}}